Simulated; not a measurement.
{"material": "amorphous SiO₂/largely crystalline HfO₂ with an oxide layer of 75% Te and 25% La", "family": "dipole layers between amorphous silica and largely crystalline hafnia", "design": {"dopant": "Te", "codopant": "La", "share": 25}, "added_cations_1e14_per_cm2": {"La": 1.81, "Te": 5.44}, "method": "Learned potentials made this structure. NEP89 quenched the two films, and PET-MAD relaxed them, and then, with every mass set to 25 u, melted the middle of the stack at 5000 K, held it at 3200 K for 4.5 ps, cooled it to 1400 K in 9 ps and then to 100 K, and relaxed it. r²SCAN at 500 eV (PAW, Γ point, dipole correction) then relaxed it for up to 12 steps, towards 0.12 eV/Å. Atoms tagged 0 stayed where the potentials put them, and those tagged 2 moved as one body. The undoped stacks' and crystalline oxides' values were calculated beforehand in the DFT code, with the same PAW files. A threshold shift is the vacuum step of a blank, which is the same stack with a layer of HfO₂, less this stack's.", "check_against_measurements": "This method missed its check: for six elements, differences between mean shifts were 0.32 V off, where 0.25 was allowed and predicting no change gives 0.44. That supports a large change's direction, and not its size. The other quantities are unchecked. No measured shift was compared for Te.", "limits": "There is no silicon channel, gate metal or fixed charge, and the layer was put at the interface by hand. The potentials have no explicit long-range electrostatics. PET-MAD's energies favour large dipoles more than r²SCAN's do, so it probably exaggerates differences between layers. The slab's free faces can set its gap. The melt's height is fixed by an assumed volume for each oxide, which the added thickness mostly repeats.", "note": "This is one small glass. Its step scatters from glass to glass by 0.6 to 1.2 V, depending on the layer, so only the mean of many is a prediction. A state's shares are as the DFT code divides it among the atoms, and another division would give other shares.", "zero_of_the_shifts": "The blank only adds HfO₂ to HfO₂, which should shift nothing, yet its vacuum step lies 0.26 ± 0.05 V from that of the stack with no layer, for an unknown cause. So the zero of these shifts is unsure by about that much, and those from the blank were mostly more negative than the measured ones.", "threshold_shift_of_all_cells_V": {"mean": -0.716, "standard_error": 0.081, "cells": 128, "mean_from_the_stack_with_no_layer": -0.451}, "r2SCAN": {"vacuum_step_hafnia_less_silica_eV": -0.373, "slab_gap_eV": 3.284, "highest_filled_state_shares": {"O": 0.95, "Si": 0.0, "Hf": 0.05, "Te": 0.0, "La": 0.0}, "lowest_empty_state_shares": {"O": 0.48, "Si": 0.01, "Hf": 0.06, "Te": 0.45, "La": 0.01}, "threshold_shift_V": -1.301, "largest_force_left_eV_per_angstrom": 0.117, "dopants": {"La": {"effective_coordination_number": 5.69, "oxygen_bond_angstrom": 2.439, "share_of_its_oxygens_on_Si": 0.08, "share_of_its_oxygens_on_Hf": 0.62}, "Te": {"effective_coordination_number": 3.23, "oxygen_bond_angstrom": 1.927, "share_of_its_oxygens_on_Si": 0.32, "share_of_its_oxygens_on_Hf": 0.47}}, "Si_O_Si_bridges": 44, "oxygens_on_one_Si": 8, "O_O_bonds": 0}, "structure_from_the_learned_potentials": {"cell_angstrom": [10.5, 10.5, 30.0], "elements": "O O O Si O O O Si Si Si O O O O Si O O O O O O O O O O Si Si O O O Si Si O Si O O Si O O O Si Si Si O Si O O Si O O O O O O O O Si O Si O O Si Si O Si O Si Si O Si O O O Hf O O Hf O O Hf O O O Hf O O Hf Hf Hf O O Hf Hf O O O Hf Hf O O O O O O O Hf O Hf Hf Hf O O O O O O O Hf O O Hf O O Hf O Hf O O O Hf Hf O Hf O O O O O O O O Hf Hf O O Te O O O O Te O Te Te O O La O O O Te O O La Te O O", "tags": "10011101101011011000001010011010111000100000101001110010001011000011011122122111111212222111221121222212211112121222111122112111111121211222212111111111111111111111111", "positions_angstrom": [[0.487, 8.224, 11.469], [8.244, 7.063, 5.168], [1.873, 1.411, 6.987], [2.087, 3.361, 11.378], [0.886, 8.651, 15.281], [2.568, 6.429, 10.149], [1.326, 9.439, 7.256], [7.844, 6.169, 11.028], [9.992, 2.787, 9.609], [7.905, 9.722, 8.463], [3.841, 8.802, 15.537], [9.821, 8.393, 6.446], [9.368, 6.24, 11.565], [2.597, 2.059, 12.212], [4.308, 3.884, 6.376], [2.0, 10.028, 12.527], [5.61, 3.482, 10.272], [9.495, 9.501, 8.793], [7.973, 9.884, 5.253], [5.726, 4.216, 5.653], [7.394, 2.097, 5.52], [3.8, 10.243, 7.481], [0.191, 0.161, 10.818], [7.485, 3.846, 7.57], [7.578, 5.955, 9.428], [7.238, 3.66, 5.957], [0.405, 1.994, 6.736], [0.832, 2.948, 10.472], [7.161, 4.953, 11.829], [1.698, 5.361, 7.723], [6.143, 8.704, 10.813], [2.68, 9.256, 8.104], [3.142, 3.877, 10.318], [1.318, 9.527, 11.065], [8.999, 2.001, 10.647], [7.784, 0.582, 7.583], [1.443, 4.853, 6.193], [3.001, 4.612, 5.682], [8.384, 0.281, 12.463], [8.394, 4.509, 5.178], [8.338, 4.94, 8.427], [3.43, 1.327, 7.377], [1.965, 6.646, 8.662], [0.536, 7.417, 8.719], [10.105, 7.337, 12.517], [4.382, 4.26, 7.98], [9.384, 4.24, 9.412], [0.031, 8.687, 7.849], [7.431, 8.528, 7.425], [2.272, 9.525, 9.739], [4.799, 7.962, 10.32], [7.916, 1.448, 16.848], [0.649, 3.451, 6.1], [0.347, 5.81, 5.389], [6.914, 9.665, 9.728], [4.195, 2.248, 6.289], [9.213, 5.822, 5.704], [9.158, 5.789, 7.331], [5.655, 4.352, 11.703], [9.852, 1.128, 5.856], [4.682, 5.645, 11.575], [1.728, 1.04, 13.11], [8.248, 0.815, 6.029], [3.086, 7.684, 8.044], [8.273, 8.459, 6.01], [10.147, 2.132, 8.132], [3.791, 6.923, 11.135], [4.293, 3.369, 9.332], [3.798, 1.894, 8.849], [9.65, 0.983, 11.734], [3.239, 7.69, 12.424], [7.169, 7.598, 11.364], [9.214, 1.062, 22.556], [5.291, 9.899, 23.257], [2.255, 4.832, 19.9], [4.017, 2.756, 24.454], [5.49, 6.219, 22.944], [7.996, 8.649, 19.408], [9.482, 7.956, 22.066], [1.377, 9.776, 18.975], [1.488, 1.182, 18.41], [5.804, 2.962, 20.684], [10.226, 2.906, 16.248], [2.91, 7.782, 24.201], [8.399, 9.197, 16.036], [1.122, 4.432, 22.761], [5.384, 2.686, 22.914], [7.844, 1.019, 24.092], [0.453, 6.428, 22.744], [4.675, 7.264, 18.522], [6.35, 7.493, 16.659], [2.509, 8.122, 14.271], [2.67, 4.435, 24.064], [3.471, 9.736, 24.649], [8.814, 3.729, 22.131], [7.274, 6.893, 21.888], [0.052, 2.63, 23.021], [4.823, 8.792, 17.245], [6.089, 8.167, 23.746], [6.939, 6.007, 24.442], [3.876, 4.339, 22.419], [6.404, 4.405, 22.537], [7.49, 5.28, 19.536], [8.804, 9.54, 24.055], [1.216, 8.377, 23.291], [4.163, 4.308, 20.285], [0.374, 9.881, 20.612], [6.168, 5.786, 17.995], [1.365, 2.903, 19.459], [8.065, 7.641, 23.616], [9.399, 3.418, 18.973], [9.213, 2.689, 24.574], [10.032, 9.851, 17.885], [1.539, 2.765, 24.626], [1.64, 6.19, 24.505], [1.194, 0.773, 23.086], [3.513, 9.575, 18.884], [8.544, 7.017, 20.311], [2.122, 0.949, 14.674], [6.172, 0.799, 14.195], [10.301, 9.869, 22.493], [3.944, 7.809, 22.543], [2.116, 7.673, 20.393], [10.186, 8.167, 16.736], [6.228, 0.076, 24.832], [7.856, 3.292, 20.401], [6.078, 10.175, 17.927], [0.462, 2.467, 21.026], [5.236, 9.474, 21.105], [4.087, 7.972, 20.405], [8.045, 10.401, 18.349], [3.266, 2.471, 19.971], [7.976, 4.333, 23.94], [0.895, 4.605, 17.84], [6.507, 0.958, 22.528], [4.915, 6.168, 20.843], [1.368, 7.953, 17.912], [6.738, 2.772, 24.422], [9.369, 6.065, 23.952], [3.894, 0.96, 22.578], [4.095, 6.047, 24.463], [1.117, 6.354, 19.222], [2.769, 1.155, 24.225], [4.806, 4.478, 18.411], [10.359, 6.032, 20.775], [9.524, 4.467, 17.382], [0.766, 6.676, 13.462], [5.769, 9.719, 12.037], [9.69, 6.622, 18.363], [9.028, 6.689, 15.743], [6.52, 0.959, 12.416], [2.991, 3.587, 14.915], [9.104, 1.552, 15.399], [2.512, 2.181, 16.154], [6.83, 4.682, 16.549], [0.148, 1.5, 12.956], [5.027, 0.852, 19.817], [5.396, 3.417, 12.964], [7.691, 1.36, 19.671], [9.055, 8.132, 13.438], [7.688, 7.782, 14.973], [8.144, 2.778, 14.396], [2.796, 6.193, 14.871], [5.877, 3.064, 15.245], [1.498, 4.982, 14.289], [4.241, 1.67, 16.517], [1.844, 4.55, 12.454]]}, "structure_after_r2SCAN": {"cell_angstrom": [10.5, 10.5, 30.0], "elements": "O O O Si O O O Si Si Si O O O O Si O O O O O O O O O O Si Si O O O Si Si O Si O O Si O O O Si Si Si O Si O O Si O O O O O O O O Si O Si O O Si Si O Si O Si Si O Si O O O Hf O O Hf O O Hf O O O Hf O O Hf Hf Hf O O Hf Hf O O O Hf Hf O O O O O O O Hf O Hf Hf Hf O O O O O O O Hf O O Hf O O Hf O Hf O O O Hf Hf O Hf O O O O O O O O Hf Hf O O Te O O O O Te O Te Te O O La O O O Te O O La Te O O", "tags": "10011101101011011000001010011010111000100000101001110010001011000011011122122111111212222111221121222212211112121222111122112111111121211222212111111111111111111111111", "positions_angstrom": [[0.594, 8.17, 11.403], [8.244, 7.063, 5.168], [1.873, 1.411, 6.987], [2.1, 3.343, 11.364], [0.775, 8.79, 14.968], [2.598, 6.365, 10.11], [1.326, 9.439, 7.256], [7.844, 6.167, 10.987], [10.0, 2.79, 9.604], [7.905, 9.722, 8.463], [3.737, 8.948, 15.252], [9.821, 8.393, 6.446], [9.388, 6.246, 11.44], [2.577, 2.03, 12.198], [4.308, 3.884, 6.376], [2.0, 10.031, 12.527], [5.664, 3.485, 10.214], [9.495, 9.501, 8.793], [7.973, 9.884, 5.253], [5.726, 4.216, 5.653], [7.394, 2.097, 5.52], [3.8, 10.243, 7.481], [0.177, 0.105, 10.806], [7.485, 3.846, 7.57], [7.545, 5.951, 9.394], [7.238, 3.66, 5.957], [0.405, 1.994, 6.736], [0.862, 2.938, 10.428], [7.198, 4.941, 11.8], [1.698, 5.361, 7.723], [6.131, 8.689, 10.772], [2.68, 9.256, 8.104], [3.188, 3.848, 10.336], [1.349, 9.523, 11.049], [9.008, 1.978, 10.607], [7.784, 0.582, 7.583], [1.443, 4.853, 6.193], [3.001, 4.612, 5.682], [8.334, 0.235, 12.382], [8.394, 4.509, 5.178], [8.338, 4.94, 8.427], [3.43, 1.327, 7.377], [1.965, 6.646, 8.662], [0.536, 7.417, 8.719], [10.124, 7.324, 12.412], [4.382, 4.26, 7.98], [9.388, 4.242, 9.406], [0.031, 8.687, 7.849], [7.431, 8.528, 7.425], [2.304, 9.558, 9.728], [4.823, 7.926, 10.216], [7.866, 1.528, 16.573], [0.649, 3.451, 6.1], [0.347, 5.81, 5.389], [6.915, 9.668, 9.716], [4.195, 2.248, 6.289], [9.213, 5.822, 5.704], [9.158, 5.789, 7.331], [5.694, 4.336, 11.656], [9.852, 1.128, 5.856], [4.728, 5.639, 11.536], [1.694, 1.044, 13.115], [8.248, 0.815, 6.029], [3.086, 7.684, 8.044], [8.273, 8.459, 6.01], [10.147, 2.132, 8.132], [3.832, 6.895, 11.055], [4.318, 3.36, 9.326], [3.798, 1.894, 8.849], [9.618, 0.936, 11.69], [3.254, 7.707, 12.292], [7.145, 7.58, 11.336], [9.132, 1.117, 22.159], [5.208, 9.954, 22.86], [2.155, 4.872, 19.513], [3.934, 2.811, 24.057], [5.407, 6.274, 22.547], [7.933, 8.666, 19.026], [9.4, 8.009, 21.669], [1.288, 9.799, 18.583], [1.416, 1.213, 17.999], [5.718, 3.05, 20.271], [10.182, 2.901, 15.908], [2.828, 7.837, 23.804], [8.253, 9.283, 15.714], [1.04, 4.487, 22.364], [5.301, 2.741, 22.517], [7.762, 1.074, 23.695], [0.37, 6.484, 22.347], [4.619, 7.343, 18.159], [6.239, 7.545, 16.261], [2.423, 8.167, 14.07], [2.588, 4.49, 23.667], [3.388, 9.792, 24.252], [8.743, 3.794, 21.734], [7.192, 6.932, 21.5], [-0.031, 2.685, 22.624], [4.749, 8.893, 16.924], [6.007, 8.223, 23.349], [6.856, 6.062, 24.044], [3.794, 4.394, 22.022], [6.322, 4.46, 22.14], [7.395, 5.342, 19.169], [8.722, 9.596, 23.658], [1.133, 8.432, 22.894], [4.07, 4.371, 19.888], [0.281, 9.94, 20.208], [6.088, 5.857, 17.636], [1.267, 2.961, 19.078], [7.983, 7.696, 23.219], [9.322, 3.529, 18.578], [9.13, 2.744, 24.177], [9.944, 9.923, 17.51], [1.457, 2.82, 24.229], [1.558, 6.246, 24.108], [1.112, 0.828, 22.689], [3.43, 9.633, 18.507], [8.468, 7.046, 19.942], [2.0, 1.046, 14.696], [6.072, 0.711, 14.119], [10.219, 9.924, 22.096], [3.861, 7.864, 22.146], [2.023, 7.738, 19.975], [10.055, 8.238, 16.373], [6.145, 0.131, 24.435], [7.778, 3.361, 20.02], [6.032, 10.228, 17.62], [0.362, 2.5, 20.615], [5.167, 9.516, 20.713], [3.998, 8.032, 20.026], [7.98, 10.46, 18.043], [3.166, 2.535, 19.566], [7.894, 4.388, 23.542], [0.823, 4.69, 17.42], [6.425, 1.013, 22.13], [4.821, 6.216, 20.442], [1.254, 7.995, 17.516], [6.655, 2.827, 24.025], [9.286, 6.12, 23.555], [3.811, 1.015, 22.181], [4.013, 6.102, 24.066], [1.031, 6.395, 18.827], [2.687, 1.211, 23.828], [4.703, 4.558, 17.992], [10.283, 6.079, 20.377], [9.455, 4.535, 16.97], [0.724, 6.636, 13.402], [5.727, 9.696, 11.981], [9.602, 6.641, 17.963], [8.854, 6.768, 15.42], [6.483, 0.931, 12.372], [3.059, 3.623, 14.751], [9.09, 1.502, 15.149], [2.498, 2.315, 16.1], [6.846, 4.711, 16.266], [0.116, 1.478, 12.895], [4.93, 0.924, 19.459], [5.404, 3.372, 12.882], [7.638, 1.428, 19.34], [9.06, 8.202, 13.214], [7.553, 7.877, 14.642], [8.078, 2.613, 14.066], [2.814, 6.266, 14.759], [5.873, 2.983, 15.163], [1.569, 4.984, 14.245], [4.176, 1.646, 16.424], [1.831, 4.546, 12.404]]}, "run_times": ["melt and quench of 2 cells with the learned potential PET-MAD, 64 runs (167 atoms): 2,096 to 5,328 s each on 4 vCPUs (AMD EPYC, Intel Xeon).", "r²SCAN relaxation, 128 runs (167 atoms): 142 to 1,165 s each on 16 vCPUs (AMD EPYC, Intel Xeon).", "HSE06 single point, 4 runs (167 atoms): 651 to 1,505 s each on 16 vCPUs (AMD EPYC, Intel Xeon)."]}